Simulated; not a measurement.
{"formula": "CoFeO(PO4)", "space_group": "Pnma", "property": "phonon spectrum", "method": {"name": "harmonic phonons by finite displacements in r²SCAN+U", "program": "The DFT code for the forces and phonopy 4.13 for the interpolation, with our own scripts for the force constants and sums", "known_error": "In our tests of r²SCAN on magnetic insulators, mostly with a U, the highest optical frequency at Γ, without any longitudinal shift, was typically 1% from the measured one and at worst 35% (17 crystals), and the entropy, which lacks the spins' part, up to 22% too low (4)."}, "notes": ["The force constants are from frozen waves at 8 distinct wavevectors, on a superlattice that is at least 12 Å across.", "The LO–TO splitting is from Born charges and ε∞ found by perturbation theory with PBEsol+U, on the crystal as relaxed in PBEsol+U, with a U of 3.32 eV on Co and 3.5 eV on Fe, so the longitudinal modes and the highest frequency are less sure than the rest.", "The optical frequencies at Γ are without the shift of the longitudinal modes.", "The sums over the modes are given whether or not the crystal survives to each temperature, and leave out anharmonicity, thermal expansion and the spins' part.", "An instability between the calculated wavevectors could be missed, as could a weak one to a uniform strain.", "The Debye temperature is that of a Debye spectrum with the same mean frequency, and can lie far from the usual one, which rests on the sound waves.", "The dispersion's lines are in the reciprocal axes of the conventional cell, and run from Γ up to the wave that doubles the primitive cell. A point with * is interpolated, which is least sure for the lowest branches, and can make a real mode imaginary. At ζ = 0 the longitudinal modes have their shift for that direction. Only the lowest and the highest modes are listed, and … stands for the rest.", "Wavevectors q are in the reciprocal axes of the conventional cell.", "The remaining notes are on the crystal's structure and ground state.", "In our tests on oxides, the gap in r²SCAN with a U missed measured ones by 0.5 eV on average, and was about as often too wide as too narrow.", "r²SCAN+U can choose the wrong magnetic order, or give one to a crystal that really has none."], "values": {"has_imaginary_modes": false, "highest_frequency_cm-1": 1175, "optical_frequencies_at_gamma_cm-1": [92, 104, 104, 109, 116, 132, 140, 144, 147, 150, 155, 156, 157, 158, 171, 179, 185, 197, 197, 199, 200, 202, 207, 210, 210, 237, 241, 248, 251, 263, 271, 285, 291, 297, 298, 298, 306, 307, 309, 325, 335, 344, 348, 352, 356, 361, 365, 372, 374, 375, 386, 393, 395, 417, 417, 439, 446, 454, 465, 468, 477, 544, 569, 574, 582, 582, 584, 585, 586, 587, 596, 603, 605, 611, 615, 626, 633, 976, 979, 981, 983, 1000, 1003, 1003, 1005, 1006, 1016, 1032, 1062, 1083, 1090, 1120, 1120], "highest_longitudinal_frequency_at_gamma_cm-1": 1175, "frequencies_at_zone_boundary_cm-1": {"q = (1/2, 0, 0)": [61, 61, 78, 78, 111, 111, 123, 123, 134, 134, 135, 135, 155, 155, 155, 155, 169, 169, 173, 173, 185, 185, 197, 197, 216, 216, 218, 218, 236, 236, 262, 262, 266, 266, 290, 290, 300, 300, 304, 304, 309, 309, 331, 331, 336, 336, 365, 365, 365, 365, 367, 367, 371, 371, 398, 398, 428, 428, 439, 439, 454, 454, 483, 483, 576, 576, 578, 578, 582, 582, 584, 584, 590, 590, 612, 612, 624, 624, 653, 653, 983, 983, 985, 985, 1001, 1001, 1003, 1003, 1011, 1011, 1057, 1057, 1088, 1088, 1141, 1141], "q = (0, 0, 1/2)": [72, 72, 88, 88, 106, 106, 121, 121, 133, 133, 137, 137, 144, 144, 145, 145, 163, 163, 179, 179, 194, 194, 195, 195, 211, 211, 214, 214, 243, 243, 253, 253, 266, 266, 274, 274, 295, 295, 307, 307, 317, 317, 333, 333, 354, 354, 356, 356, 363, 363, 368, 368, 393, 393, 414, 414, 417, 417, 448, 448, 462, 462, 471, 471, 557, 557, 570, 570, 580, 580, 592, 592, 600, 600, 601, 601, 624, 624, 632, 632, 979, 979, 987, 987, 1003, 1003, 1010, 1010, 1016, 1016, 1039, 1039, 1086, 1086, 1159, 1159], "q = (1/2, 0, 1/2)": [79, 79, 95, 95, 107, 107, 112, 112, 116, 116, 137, 137, 144, 144, 167, 167, 168, 168, 183, 183, 184, 184, 192, 192, 222, 222, 226, 226, 238, 238, 263, 263, 271, 271, 277, 277, 298, 298, 298, 298, 304, 304, 328, 328, 346, 346, 361, 361, 361, 361, 369, 369, 381, 381, 393, 393, 434, 434, 434, 434, 460, 460, 475, 475, 572, 572, 578, 578, 589, 589, 591, 591, 598, 598, 605, 605, 622, 622, 642, 642, 979, 979, 986, 986, 1004, 1004, 1009, 1009, 1020, 1020, 1028, 1028, 1089, 1089, 1155, 1155], "q = (0, 1/2, 0)": [84, 84, 97, 97, 112, 112, 124, 124, 130, 130, 136, 136, 154, 154, 171, 171, 181, 181, 182, 182, 191, 191, 202, 202, 222, 222, 226, 226, 241, 241, 252, 252, 264, 264, 288, 288, 299, 299, 313, 313, 314, 314, 320, 320, 321, 321, 332, 332, 380, 380, 387, 387, 388, 388, 408, 408, 417, 417, 443, 443, 464, 464, 471, 471, 555, 555, 573, 573, 578, 578, 598, 598, 599, 599, 612, 612, 620, 620, 622, 622, 976, 976, 982, 982, 999, 999, 1006, 1006, 1038, 1038, 1066, 1066, 1108, 1108, 1117, 1117], "q = (0, 1/2, 1/2)": [94, 94, 104, 104, 114, 114, 118, 118, 126, 126, 128, 128, 165, 165, 171, 171, 182, 182, 189, 189, 199, 199, 207, 207, 211, 211, 231, 231, 236, 236, 246, 246, 260, 260, 278, 278, 293, 293, 308, 308, 309, 309, 321, 321, 327, 327, 344, 344, 382, 382, 384, 384, 385, 385, 414, 414, 416, 416, 444, 444, 460, 460, 473, 473, 560, 560, 564, 564, 586, 586, 589, 589, 604, 604, 606, 606, 623, 623, 629, 629, 976, 976, 982, 982, 1002, 1002, 1005, 1005, 1023, 1023, 1059, 1059, 1104, 1104, 1141, 1141], "q = (1/2, 1/2, 0)": [100, 100, 100, 100, 117, 117, 117, 117, 145, 145, 145, 145, 156, 156, 156, 156, 175, 175, 175, 175, 204, 204, 204, 204, 224, 224, 224, 224, 255, 255, 255, 255, 268, 268, 268, 268, 302, 302, 302, 302, 308, 308, 308, 308, 334, 334, 334, 334, 385, 385, 385, 385, 394, 394, 394, 394, 423, 423, 423, 423, 472, 472, 472, 472, 572, 572, 572, 572, 583, 583, 583, 583, 610, 610, 610, 610, 627, 627, 627, 627, 979, 979, 979, 979, 1005, 1005, 1005, 1005, 1044, 1044, 1044, 1044, 1116, 1116, 1116, 1116], "q = (1/2, 1/2, 1/2)": [108, 108, 108, 108, 121, 121, 121, 121, 132, 132, 132, 132, 160, 160, 160, 160, 169, 169, 169, 169, 207, 207, 207, 207, 235, 235, 235, 235, 256, 256, 256, 256, 272, 272, 272, 272, 284, 284, 284, 284, 316, 316, 316, 316, 329, 329, 329, 329, 382, 382, 382, 382, 394, 394, 394, 394, 425, 425, 425, 425, 472, 472, 472, 472, 573, 573, 573, 573, 587, 587, 587, 587, 611, 611, 611, 611, 625, 625, 625, 625, 980, 980, 980, 980, 1002, 1002, 1002, 1002, 1038, 1038, 1038, 1038, 1122, 1122, 1122, 1122]}, "dispersion_cm-1": {"(ζ, 0, 0)": {"ζ = 0": [0, 0, 0, 92, 104, 104, 109, 116, 132, 140, 144, 147, 150, 155, 156, 157, 158, "…", 1062, 1083, 1090, 1120, 1156], "ζ = 1/4*": [38, 41, 74, 81, 103, 104, 108, 124, 133, 136, 139, 140, 151, 157, 162, "…", 1059, 1085, 1090, 1128, 1151], "ζ = 1/2": [61, 61, 78, 78, 111, 111, 123, 123, 134, 134, 135, 135, 155, 155, 155, 155, 169, 169, 173, 173, 185, 185, 197, 197, 216, 216, 218, 218, 236, 236, "…", 1003, 1003, 1011, 1011, 1057, 1057, 1088, 1088, 1141, 1141]}, "(0, ζ, 0)": {"ζ = 0": [0, 0, 0, 92, 104, 104, 109, 116, 132, 140, 144, 148, 150, 155, 156, 157, 158, "…", 1083, 1090, 1100, 1120, 1120], "ζ = 1/4*": [45, 53, 96, 100, 109, 110, 113, 116, 124, 138, 142, 142, 151, 154, 160, "…", 1076, 1096, 1109, 1117, 1119], "ζ = 1/2": [84, 84, 97, 97, 112, 112, 124, 124, 130, 130, 136, 136, 154, 154, 171, 171, 181, 181, 182, 182, 191, 191, 202, 202, 222, 222, 226, 226, 241, 241, "…", 1006, 1006, 1038, 1038, 1066, 1066, 1108, 1108, 1117, 1117]}, "(0, 0, ζ)": {"ζ = 0": [0, 0, 0, 92, 104, 104, 109, 116, 132, 140, 144, 147, 150, 155, 156, 158, 159, "…", 1062, 1083, 1090, 1120, 1175], "ζ = 1/4*": [39, 47, 70, 100, 101, 103, 108, 122, 124, 138, 141, 141, 144, 150, 152, 161, "…", 1049, 1084, 1089, 1137, 1171], "ζ = 1/2": [72, 72, 88, 88, 106, 106, 121, 121, 133, 133, 137, 137, 143, 143, 145, 145, 163, 163, 179, 179, 194, 194, 195, 195, 211, 211, 214, 214, 243, 243, "…", 1010, 1010, 1016, 1016, 1039, 1039, 1086, 1086, 1159, 1159]}}, "density_of_states": {"bin_width_cm-1": 100, "percent_of_modes": [3, 20, 16, 17, 9, 9, 8, 0, 0, 4, 9, 3]}, "mean_frequency_cm-1": 448, "mean_frequency_by_element_cm-1": {"Co": 205, "Fe": 249, "P": 645, "O": 498}, "debye_temperature_of_the_mean_frequency_K": 860, "widest_gap_cm-1": 304, "branch_groups": [{"branches": 64, "range_cm-1": [0, 497], "kinetic_energy_percent": {"O": 57, "Co": 19, "Fe": 18}}, {"branches": 16, "range_cm-1": [544, 671], "kinetic_energy_percent": {"O": 75, "P": 20}}, {"branches": 4, "range_cm-1": [975, 989], "kinetic_energy_percent": {"O": 79, "P": 21}}, {"branches": 12, "range_cm-1": [998, 1175], "kinetic_energy_percent": {"O": 68, "P": 32}}], "zero_point_energy_meV_per_atom": 83.4, "vibrational_free_energy_meV_per_atom": {"50 K": 83, "100 K": 82, "200 K": 75, "298 K": 61, "600 K": -15, "1000 K": -168}, "vibrational_entropy_J_per_K_mol_atoms": {"50 K": 0.8, "100 K": 3.7, "200 K": 10.6, "298 K": 16.8, "600 K": 30.7, "1000 K": 42.4}, "isochoric_heat_capacity_J_per_K_mol_atoms": {"50 K": 2.1, "100 K": 6.7, "200 K": 13.4, "298 K": 17.2, "600 K": 22.1, "1000 K": 23.8}, "isochoric_specific_heat_at_298_K_J_per_g_K": 0.61, "mean_on_site_force_constant_N_per_m": {"Co": 175, "Fe": 261, "P": 989, "O": 317}, "rms_displacement_along_one_axis_at_298_K_Å": {"Co": 0.075, "Fe": 0.072, "P": 0.065, "O": 0.088}, "rms_displacement_along_one_axis_at_0_K_Å": {"Co": 0.041, "Fe": 0.04, "P": 0.039, "O": 0.057}, "rms_displacement_by_axis_at_298_K_Å": {"Co": {"a": 0.086, "b": 0.066, "c": 0.071}, "Fe": {"a": 0.071, "b": 0.065, "c": 0.08}, "P": {"a": 0.068, "b": 0.06, "c": 0.067}, "O": {"a": 0.09, "b": 0.087, "c": 0.086}}}, "structure": {"cell": {"a": 7.251, "b": 6.474, "c": 7.474}, "sites": [["Co", "4a", 0, 0, 0], ["Fe", "4c", 0.1486, 0.25, 0.2879], ["P", "4c", 0.3751, 0.25, 0.8625], ["O", "4c", 0.0489, 0.25, 0.5248], ["O", "4c", 0.201, 0.25, 0.9821], ["O", "4c", 0.4002, 0.25, 0.3527], ["O", "8d", 0.1299, 0.5587, 0.2398]], "relaxed_in": "r²SCAN+U (U = 2.3 eV on Co and 2.5 eV on Fe)", "starting_structure": "a measured one from the Crystallography Open Database"}, "ground_state": {"method": "r²SCAN+U", "program": "dft", "energy_above_hull_meV_per_atom": 0, "magnetic_order": "antiferromagnetic"}, "notes_on_the_results": {"notes": ["The zone's boundary is listed only where a wave doubles the cell. The softest mode there has 36% of its kinetic energy on Fe, 33% on O, 15% on Co and 15% on P, and moves the atoms mostly along c.", "The forces are those of its calculated antiferromagnetic order at 0 K."]}, "run_times": {"this_property": ["r²SCAN+U single point, 127 runs (spin-polarised): from 82 s (32 atoms, 128 k-points) to 12 min (64 atoms, 64 k-points) on 16 vCPUs, summing to 11 h.", "PBEsol+U single point, 2 runs (32 atoms, 36 k-points, spin-polarised): 34 to 66 s each on 4 vCPUs (AMD EPYC).", "PBEsol+U single point (32 atoms, 120 k-points, spin-polarised): 35 s on 16 vCPUs (AMD EPYC).", "PBEsol+U search for the lowest filling of the orbitals (32 atoms, 8 k-points, spin-polarised, light settings): 2.9 min on 4 vCPUs (AMD EPYC).", "PBEsol+U relaxation (32 atoms, 36 k-points, spin-polarised, 7 steps): 26 s on 16 vCPUs (AMD EPYC).", "PBEsol+U single point with band energies, 2 runs (32 atoms, 120 k-points, spin-polarised): 49 s (bands at 60 k-points) and 66 s (bands at 76 k-points) on 16 vCPUs (AMD EPYC).", "PBEsol+U DFPT permittivity and Born charges with their ground state (32 atoms, 48 k-points, 192-point k-mesh for the field's response in a reduced basis, spin-polarised): 13 min on 16 vCPUs (AMD EPYC).", "phonopy, phonon spectrum and thermal properties from given force constants (32 atoms): 13 s on 4 vCPUs (Intel Xeon).", "phonopy, phonon density of states from given force constants (32 atoms): 3 s on 4 vCPUs (Intel Xeon).", "phonopy, phonon dispersion from given force constants (32 atoms): 2 s on 4 vCPUs (Intel Xeon).", "Together these used 184 vCPU-hours."]}}